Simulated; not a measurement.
{"formula": "GaAl7N8", "space_group": "Cm", "property": "a dopant's or impurity's charge states, levels and formation energy", "of": {"defect": "Li on Ga's site"}, "series": ["Guests on Ga's site in GaAl7N8 (Cm)", "Li on Ga's site in different crystals"], "results": {"r²SCAN": {"method": {"name": "r²SCAN supercell at one k-point, searched from several starting structures in PBEsol, corrected for its size, and set against HSE06's band edges, with the energies of the states that are stable or nearly so from a larger supercell of 128 atoms", "program": "VASP 6.6.1 for the supercells and the alignment of the band edges, and our DFT code for the host's permittivities, gap in HSE06 and competing phases, with our own scripts for the search, the relaxations and the size correction", "known_error": "As it's run here, against 16 measured levels of s and p elements on a site (12 in Si or Ge), this method was 0.09 eV off on average, or 7% of the gap (34% at worst), where guessing mid-gap is 31% off. That passed our mark. It gave no value for 2 more. The tests of the method as it's run here weren't blind: the calculation, and our rules for which values count, were refined after results on those cases had been seen, though nothing was fitted to them. Localised holes have come out as much as 0.8 eV too deep, which for Zn in Ga₂O₃ was 108% of the measured depth. Formation energies were checked only for 8 interstitial 3d metals in Si, and were 0.43 eV (16%) from measured ones on average, and mostly too low.", "formation_energies": "They are VASP's, all raised by 0.02 eV, which is our DFT code's difference from it on single points at a charge of −2, each with its own elements. That is because VASP's PAW files here are lighter."}, "values": {"host_band_gap_in_HSE06_eV": 5.23, "stable_charges": [0, -1, -2], "further_charges_may_be_stable": true, "transition_levels": [{"charges": "0/-1", "above_valence_band_eV": null, "below_conduction_band_eV": null}, {"charges": "-1/-2", "rests_on": "the carrier's orbital in the distorted cell without it, which avoids self-interaction", "above_valence_band_eV": 2.16, "below_conduction_band_eV": 3.07, "kind": "hole localised at the defect"}], "formation_energy_with_fermi_level_at_valence_band_top_eV": {"0": null, "-1": 5.57, "-2": 7.73}, "formation_energy_with_fermi_level_in_mid_gap_eV": 2.5, "growth_for_these_energies": {"favours_the_defect": "most", "chemical_potentials_from_elements_at_0_K_eV": {"Li": -0.56, "Ga": -0.27}, "in_equilibrium_with": ["N₂ gas at 1000 K and 1 bar", "solid GaN from the Materials Project", "solid Li₃AlN₂ from the Materials Project", "solid AlN from the Materials Project"]}, "unpaired_electrons": {"-1": 1, "-2": 0}, "capture_of_a_carrier": {"charge_before": -1, "captures": "electron", "zero_phonon_line_eV": 3.07, "relaxation_energy_eV": 0.74, "mean_phonon_energy_meV": 76, "huang_rhys_factor": 9.8, "classical_barrier_to_nonradiative_capture_eV": 1.83, "emission_peak_if_radiative_eV": 2.33, "emission_width_at_300_K_eV": 0.59}}, "bader_charges": {"method": "Bader's partition of r²SCAN's density in our DFT code, on VASP's structures and spins, in units of e. They are usually much smaller than formal charges.", "by_the_cell's_charge": {"+4": {"guest": 0.85, "atom_that_it_replaces": 1.65, "nearest_neighbours": [{"element": "N", "count": 5, "mean_charge": -1.53, "in_the_perfect_crystal": -2.33}]}, "−2": {"guest": 0.87, "atom_that_it_replaces": 1.65, "nearest_neighbours": [{"element": "N", "count": 4, "mean_charge": -2.47, "in_the_perfect_crystal": -2.29}]}}}, "second_code": {"method": "Our DFT code repeated the stable states in r²SCAN as single points on VASP's structures and spins, with its own PAW files and its own energies of the elements. It then searched each for a lower electronic state, with the spin free and the atoms held. The structures, the band edges, any change in a larger supercell and any hydrogen-like estimate are taken from the first calculation, so those aren't checked. For a localised carrier only the closed shell at its structure was repeated, since its energy is taken from that.", "levels_above_valence_band": {"(−1/−2)": {"VASP_eV": 2.16, "dft_eV": 2.15, "difference_as_percent_of_the_gap": -0.3}}, "formation_energy_from_the_elements_in_mid_gap": {"VASP_eV": 2.19, "dft_eV": 2.21, "difference_as_percent": 0.8}, "search_by_charge": {"+4": "It found no state more than 0.05 eV lower.", "−2": "It found no state more than 0.05 eV lower."}}}, "HSE06": {"method": {"name": "HSE06 supercell at one k-point, with the atoms relaxed from where r²SCAN left them after a search in PBEsol, and also from where the other hybrid did, and from its own state with a further hole, and corrected for its size, with r²SCAN's changes of energy in a larger supercell of 128 atoms", "program": "Our DFT code, after the semilocal runs in VASP 6.6.1, with our own scripts for the search, the relaxations and the size correction", "known_error": "As it's run here, against 18 measured levels of s and p elements on a site (13 in Si or Ge), this method was 0.08 eV off on average, or 9% of the gap (36% at worst), and mostly too high, where guessing mid-gap is 32% off. That passed our mark. The tests of the method as it's run here weren't blind: the calculation, and our rules for which values count, were refined after results on those cases had been seen, though nothing was fitted to them. It usually binds a localised hole less deeply than the study in r²SCAN does."}, "values": {"host_band_gap_eV": 5.23, "stable_charges": [3, 1, 0, -1, -2], "further_charges_may_be_stable": true, "transition_levels": [{"charges": "+3/+1", "above_valence_band_eV": 0.01, "below_conduction_band_eV": 5.21}, {"charges": "+1/0", "above_valence_band_eV": 0.43, "below_conduction_band_eV": 4.8}, {"charges": "0/-1", "above_valence_band_eV": 1.03, "below_conduction_band_eV": 4.2}, {"charges": "-1/-2", "above_valence_band_eV": 1.78, "below_conduction_band_eV": 3.45}], "capture_of_a_carrier": {"charge_before": -1, "captures": "electron", "zero_phonon_line_eV": 3.45, "relaxation_energy_eV": 0.82, "mean_phonon_energy_meV": 75, "huang_rhys_factor": 10.9, "classical_barrier_to_nonradiative_capture_eV": 2.09, "emission_peak_if_radiative_eV": 2.63, "emission_width_at_300_K_eV": 0.62}}}, "DD-RSH-CAM": {"method": {"name": "DD-RSH-CAM supercell at one k-point, with the atoms relaxed from where r²SCAN left them after a search in PBEsol, and from its own state with a further hole, and corrected for its size, with r²SCAN's changes of energy in a larger supercell of 128 atoms", "program": "Our DFT code, after the semilocal runs in VASP 6.6.1, with our own scripts for the search, the relaxations and the size correction", "known_error": "As it's run here, against 16 measured levels of s and p elements on a site (13 in Si or Ge), this method was 0.10 eV off on average, or 10% of the gap (42% at worst), and mostly too high, where guessing mid-gap is 31% off. That passed our mark. It gave no value for 2 more. The tests of the method as it's run here weren't blind: the calculation, and our rules for which values count, were refined after results on those cases had been seen, though nothing was fitted to them. Localised holes have come out over 1 eV too deep, which for Li in MgO is over 150% of the measured depth."}, "values": {"host_band_gap_eV": 5.99, "stable_charges": [3, 1, 0, -1, -2], "further_charges_may_be_stable": true, "transition_levels": [{"charges": "+3/+1", "above_valence_band_eV": 0.56, "below_conduction_band_eV": 5.43}, {"charges": "+1/0", "above_valence_band_eV": 1.05, "below_conduction_band_eV": 4.94}, {"charges": "0/-1", "above_valence_band_eV": 1.71, "below_conduction_band_eV": 4.28}, {"charges": "-1/-2", "above_valence_band_eV": 2.47, "below_conduction_band_eV": 3.52}], "capture_of_a_carrier": {"charge_before": -1, "captures": "electron", "zero_phonon_line_eV": 3.52, "relaxation_energy_eV": 0.9, "mean_phonon_energy_meV": 75, "huang_rhys_factor": 11.9, "classical_barrier_to_nonradiative_capture_eV": 1.93, "emission_peak_if_radiative_eV": 2.63, "emission_width_at_300_K_eV": 0.65}}}}, "agreement": "The functionals r²SCAN, HSE06 and DD-RSH-CAM agree that this defect can turn negative (an acceptor level), but not on whether it can also turn positive (a donor level): in r²SCAN it is stable at a charge of 0, −1 and −2; in HSE06 and DD-RSH-CAM at +3, +1, 0, −1 and −2. A level counts here however deep it is, and needn't dope the crystal. In r²SCAN a state at a disputed charge isn't counted, so that difference may not be real. Further charges may be stable in each. Of the levels that can be compared, (+1/0) differs most: HSE06 and DD-RSH-CAM put it 8% and 18% of the way up their gaps, and differ by 10% of the gap. Levels that aren't settled in r²SCAN are left out of this comparison, and may differ more. These results aren't independent: the hybrids start from r²SCAN's structures and spins, from each other's, or from their own with a further hole, and try no other charge, and r²SCAN takes HSE06's band edges. At a charge of +1 their spins differ, with a net moment of 1 μB in r²SCAN, 3 μB in HSE06 and 3 μB in DD-RSH-CAM.", "formation_energy_from_the_elements_in_mid_gap": {"about": "The guest comes from its element at 0 K, and any atom that it replaces returns to its own, so no compound limits their chemical potentials. The Fermi level is in the middle of HSE06's gap, and each method has its own lowest charge there. The elements have r²SCAN's structures and magnetic orders in each method, but for weak moments and moves worth under 0.05 eV, and any change that r²SCAN found in a larger supercell is added in each, unless the notes on HSE06 say otherwise. Unless it's noted otherwise, the r²SCAN and rev-vdW-DF2 values are VASP's, shifted by our DFT code's difference from it on single points in r²SCAN. The HSE06 value comes from the same code and supercells as its levels, with no dispersion forces. The rev-vdW-DF2 value comes from single points in VASP on r²SCAN's structures and spins, at each charge within 0.5 eV of the lowest in r²SCAN. HSE06's and rev-vdW-DF2's formation energies haven't been checked against measurements.", "r²SCAN": {"program": "VASP, shifted towards our DFT code", "charge": -2, "energy_eV": 2.21}, "HSE06": {"program": "our DFT code", "charge": -2, "energy_eV": 2.22, "by_charge_with_fermi_level_at_valence_band_top_eV": {"+3": 4.18, "+1": 4.21, "0": 4.64, "−1": 5.67, "−2": 7.45}}, "rev-vdW-DF2": {"program": "VASP, shifted towards our DFT code", "charge": -2, "energy_eV": 1.94}, "agreement": {"on_the_sign": "they agree", "spread_eV": 0.28, "spread_as_percent_of_the_mean_size": 13}}, "explaining_quantities": {"about": "These are for the first supercell, and the charges that came out stable, except those whose energy is only an estimate. Each functional relaxes from the last one's structure, and stops once it's predicted to gain under 8 meV more (16 in r²SCAN, after its first step), so distances may be a few hundredths of an Å off its own minimum, or still the last one's. One k-point can split bonds that should be equal, by as much as 6% for a soft centre in a narrow gap, and so a splitting of that size doesn't show a real distortion. A guest's move off its site may be false too. Orbitals are Kohn–Sham ones at the supercell's one k-point, which misses the band edges, and count from that functional's own valence-band top with no correction for the cell's charge, so they aren't transition levels. The nearest atoms needn't all be bonded.", "host_band_edges_on_r²SCAN's_structure_with_the_mean_potentials_aligned": {"r²SCAN": {"valence_band_top_eV": 0.0, "conduction_band_bottom_eV": 4.48}, "HSE06": {"valence_band_top_eV": -0.63, "conduction_band_bottom_eV": 4.59}}, "host_static_permittivity_in_r²SCAN_principal_values": [8.0, 8.0, 9.3], "r²SCAN": {"moments_and_shares": "within VASP's atomic spheres", "nearest_atoms_of_the_replaced_atom_Å": {"N": [1.94, 1.94, 1.94, 1.95]}, "by_charge": {"+4": {"is_settled": false, "nearest_atoms_Å": {"N": [1.85, 1.88, 1.88, 1.98, 2.06], "Al": [2.31, 2.31]}, "guest_off_its_site_Å": 1.13, "largest_move_of_a_host_atom_Å": 1.47, "the_cell's_moment_μB": 0, "highest_filled_orbital": {"eV": 0.01, "percent_on_the_guest": 4}, "lowest_empty_orbital": {"eV": 1.37, "percent_on_the_guest": 1}}, "-1": {"nearest_atoms_Å": {"N": [1.95, 1.95, 1.95, 2.32]}, "guest_off_its_site_Å": 0.21, "largest_move_of_a_host_atom_Å": 0.15, "percent_of_the_trapped_carrier_on_the_guest": 2}, "-2": {"nearest_atoms_Å": {"N": [2.0, 2.01, 2.02, 2.04]}, "guest_off_its_site_Å": 0.01, "largest_move_of_a_host_atom_Å": 0.08, "the_cell's_moment_μB": 0, "highest_filled_orbital": {"eV": 0.63, "percent_on_the_guest": 4}, "lowest_empty_orbital": {"eV": 5.67, "percent_on_the_guest": 0}}}}, "HSE06": {"moments_and_shares": "Hirshfeld's and Voronoi's, in our DFT code", "nearest_atoms_of_the_replaced_atom_Å": {"N": [1.93, 1.93, 1.94, 1.95]}, "by_charge": {"+3": {"nearest_atoms_Å": {"N": [1.82, 1.85, 2.07, 2.11]}, "guest_off_its_site_Å": 0.52, "largest_move_of_a_host_atom_Å": 1.1, "the_cell's_moment_μB": 1, "moment_on_the_guest_μB": 0.01, "highest_filled_orbital": {"eV": 0.0, "percent_on_the_guest": 4}, "lowest_empty_orbital": {"eV": 2.44, "percent_on_the_guest": 6}}, "+1": {"nearest_atoms_Å": {"N": [1.88, 2.11, 2.11, 2.21]}, "guest_off_its_site_Å": 0.12, "largest_move_of_a_host_atom_Å": 0.2, "the_cell's_moment_μB": 3, "moment_on_the_guest_μB": 0.08, "highest_filled_orbital": {"eV": -0.15, "percent_on_the_guest": 7}, "lowest_empty_orbital": {"eV": 1.12, "percent_on_the_guest": 8}}, "0": {"nearest_atoms_Å": {"N": [1.88, 1.88, 2.22, 2.29]}, "guest_off_its_site_Å": 0.21, "largest_move_of_a_host_atom_Å": 0.2, "the_cell's_moment_μB": 2, "moment_on_the_guest_μB": 0.04, "highest_filled_orbital": {"eV": 0.18, "percent_on_the_guest": 6}, "lowest_empty_orbital": {"eV": 1.5, "percent_on_the_guest": 6}}, "-1": {"nearest_atoms_Å": {"N": [1.94, 1.94, 1.95, 2.33]}, "guest_off_its_site_Å": 0.21, "largest_move_of_a_host_atom_Å": 0.18, "the_cell's_moment_μB": 1, "moment_on_the_guest_μB": 0.01, "highest_filled_orbital": {"eV": 0.39, "percent_on_the_guest": 5}, "lowest_empty_orbital": {"eV": 1.94, "percent_on_the_guest": 4}}, "-2": {"nearest_atoms_Å": {"N": [2.01, 2.01, 2.03, 2.04]}, "guest_off_its_site_Å": 0.01, "largest_move_of_a_host_atom_Å": 0.09, "the_cell's_moment_μB": 0, "highest_filled_orbital": {"eV": 0.58, "percent_on_the_guest": 4}, "lowest_empty_orbital": {"eV": 6.43, "percent_on_the_guest": 0}}}}, "DD-RSH-CAM": {"moments_and_shares": "Hirshfeld's and Voronoi's, in our DFT code", "nearest_atoms_of_the_replaced_atom_Å": {"N": [1.94, 1.93, 1.94, 1.95]}, "by_charge": {"+3": {"nearest_atoms_Å": {"N": [1.82, 1.85, 2.07, 2.11]}, "guest_off_its_site_Å": 0.53, "largest_move_of_a_host_atom_Å": 1.12, "the_cell's_moment_μB": 1, "moment_on_the_guest_μB": 0.01, "highest_filled_orbital": {"eV": 0.04, "percent_on_the_guest": 3}, "lowest_empty_orbital": {"eV": 3.71, "percent_on_the_guest": 7}}, "+1": {"nearest_atoms_Å": {"N": [1.85, 2.12, 2.13, 2.26]}, "guest_off_its_site_Å": 0.15, "largest_move_of_a_host_atom_Å": 0.21, "the_cell's_moment_μB": 3, "moment_on_the_guest_μB": 0.08, "highest_filled_orbital": {"eV": -0.13, "percent_on_the_guest": 7}, "lowest_empty_orbital": {"eV": 2.29, "percent_on_the_guest": 10}}, "0": {"nearest_atoms_Å": {"N": [1.87, 1.88, 2.24, 2.33]}, "guest_off_its_site_Å": 0.24, "largest_move_of_a_host_atom_Å": 0.21, "the_cell's_moment_μB": 2, "moment_on_the_guest_μB": 0.04, "highest_filled_orbital": {"eV": 0.17, "percent_on_the_guest": 6}, "lowest_empty_orbital": {"eV": 2.75, "percent_on_the_guest": 8}}, "-1": {"nearest_atoms_Å": {"N": [1.95, 1.95, 1.96, 2.37]}, "guest_off_its_site_Å": 0.23, "largest_move_of_a_host_atom_Å": 0.19, "the_cell's_moment_μB": 1, "moment_on_the_guest_μB": 0.02, "highest_filled_orbital": {"eV": 0.39, "percent_on_the_guest": 5}, "lowest_empty_orbital": {"eV": 3.26, "percent_on_the_guest": 5}}, "-2": {"nearest_atoms_Å": {"N": [2.01, 2.02, 2.03, 2.05]}, "guest_off_its_site_Å": 0.01, "largest_move_of_a_host_atom_Å": 0.1, "the_cell's_moment_μB": 0, "highest_filled_orbital": {"eV": 0.6, "percent_on_the_guest": 4}, "lowest_empty_orbital": {"eV": 7.27, "percent_on_the_guest": 0}}}}}, "structure": {"host": {"relaxed_in": "r²SCAN", "relaxed_by": "our DFT code", "cell": {"a": 10.019, "b": 6.231, "c": 7.364, "beta": 132.87}, "sites": [["Ga", "2a", 0, 0, 0], ["Al", "2a", 0.0854, 0, 0.6667], ["Al", "2a", 0.5012, 0, 0.0005], ["Al", "2a", 0.5827, 0, 0.666], ["Al", "4b", 0.2511, 0.2502, 0.5008], ["Al", "4b", 0.3348, 0.2494, 0.1681], ["N", "2a", 0.3109, 0, 0.0007], ["N", "2a", 0.3929, 0, 0.6667], ["N", "2a", 0.8052, 0, 1], ["N", "2a", 0.8928, 0, 0.6602], ["N", "4b", 0.0613, 0.2506, 0.5008], ["N", "4b", 0.1471, 0.2548, 0.1709]], "starting_structure": "an ordered model of a disordered alloy, made by putting other elements into a structure from the Materials Project or the Crystallography Open Database and relaxing it with the learned potential PET-OMat"}, "defect_in_r²SCAN": {"supercell_vectors_Å": [[-5.009, -6.231, -5.396], [5.009, -6.231, 5.396], [-5.01, -6.231, 5.398]], "the_16_nearest_atoms_from_the_guest_by_charge_Å": {"+4, not settled": [["N", -1.71, 0.0, -0.71], ["N", -0.46, -1.65, 0.78], ["N", -0.46, 1.65, 0.78], ["N", 1.98, 0.0, -0.12], ["N", -1.13, 0.0, -1.72], ["Al", 1.43, -1.63, 0.79], ["Al", 1.43, 1.63, 0.79], ["Al", 2.05, 0.0, -1.97], ["Al", -1.09, -1.52, 2.51], ["Al", -1.09, 1.53, 2.51], ["Al", -1.11, -3.09, -0.16], ["Al", -1.11, 3.09, -0.16], ["N", -0.52, 0.0, 3.43], ["N", 2.03, -1.56, 2.55], ["N", 2.03, 1.56, 2.55], ["Al", -1.24, -1.74, -2.97]], "-1": [["N", 0.4, 1.65, 0.96], ["N", 0.4, -1.65, 0.96], ["N", 0.42, 0.0, -1.91], ["N", -2.32, 0.0, 0.0], ["Al", 2.25, 1.54, 0.91], ["Al", 2.25, -1.54, 0.91], ["Al", 2.27, 0.0, -1.8], ["N", 2.9, 0.0, 0.0], ["Al", -0.19, -1.54, -2.68], ["Al", -0.19, 1.54, -2.68], ["Al", -0.19, 3.09, 0.01], ["Al", -0.19, -3.09, 0.01], ["Al", -0.19, 1.56, 2.68], ["Al", -0.18, -1.56, 2.68], ["Al", -2.67, 1.6, 0.93], ["Al", -2.67, -1.6, 0.93]], "-2": [["N", 0.63, 1.64, 0.95], ["N", 0.64, -1.65, 0.96], ["N", 0.65, 0.0, -1.92], ["N", -2.03, 0.0, -0.01], ["Al", -2.47, 1.53, 0.88], ["Al", -2.47, -1.53, 0.88], ["Al", 2.46, 1.54, 0.89], ["Al", 2.47, -1.54, 0.9], ["Al", -2.48, 0.0, -1.78], ["Al", 2.49, 0.0, -1.8], ["Al", 0.02, 3.08, 0.01], ["Al", 0.02, 1.52, -2.68], ["Al", 0.02, -3.08, 0.01], ["Al", 0.02, -1.53, -2.68], ["Al", 0.02, 1.56, 2.66], ["Al", 0.02, -1.56, 2.66]]}}}, "notes": {"on all the methods": ["Charges from +4 to −2 were calculated, in a supercell of 64 atoms whose images lie 9.6 Å apart. There, at one mean-value k-point, away from Γ, VASP relaxed 123 defect structures with PBEsol, and then, with r²SCAN, the best at each charge that the defect held. A relaxation stops, often at its first step in the second functional, once it is predicted to gain under 4 meV more in the first or 8 meV in the second (16 after its first step), and that gain is counted. One that runs out of steps may have up to 50 meV left. The size correction (after Kumagai and Oba) uses a static permittivity of 8.0 to 9.3 by axis. Of the structures in PBEsol, 68 began from random distortions, at charges of +4, +3, +2, +1, 0, −1 and −2, and 35 of these came to no usable end. Where PBEsol left other forms near the best there, the lowest few were relaxed in r²SCAN too. Last, seven in PBEsol began from the best structure of a nearby charge. That stage found no clearly lower state that is counted.", "Only the nearest neighbours are listed, so longer bonds may be left out.", "Every value leaves out spin–orbit coupling, which in r²SCAN hardly changes the host's gap.", "The host was relaxed with its symmetry kept. On a coarser k-mesh that both codes took, VASP's gap with the supercell's PAW files differs from our DFT code's in HSE06 by −0.008 eV (−0.2%), and in DD-RSH-CAM by −0.045 eV (−0.7%). The conduction-band bottom is set by our DFT code's gap, so depths below it from VASP's cells would change by as much against VASP's own.", "DD-RSH-CAM's share of exact exchange comes from the electronic permittivity in r²SCAN, and wasn't made self-consistent. Fitted to the screening in the random-phase approximation on r²SCAN's bands, its inverse range is 1.44 Å⁻¹.", "The search can still miss a lower structure. In 91 settled defects of a random sample, twelve further random starting structures at each charge that they held lowered the least energy at some Fermi level by over 0.1 eV in 11, in r²SCAN's first supercell. The median of those falls was 0.4 eV (17% of the gap), and the largest 1.9 eV. Counting unstable charges too, 27 of 424 states fell by over 0.1 eV. This record's values include no such further random structures.", "To scale any error here, 0.1 eV is 1.9% of this crystal's gap in HSE06. The tests and other runs of ours that the methods' notes cite mostly used earlier builds of the programs."], "on r²SCAN": ["Aligned by the mean electrostatic potential, HSE06's valence-band top lies 0.63 eV below r²SCAN's, and its conduction-band bottom 0.11 eV above r²SCAN's, whose gap is 4.48 eV with the supercell's settings. Unless it is said below, a deep level stays put while those edges move, so its depth changes by that edge's shift.", "With r²SCAN, VASP also relaxed the states that are stable or nearly so in a larger supercell, of 128 atoms whose images lie 11.8 Å apart, and corrected them likewise. That changed their energies by −0.08 eV at +4, +0.14 eV at +1, +0.01 eV at −1, +0.02 eV at −1 with the hole trapped and −0.01 eV at −2. The results include those changes, while the structures and the relaxation that follows a capture are the first cell's. Any other charge takes the change of the nearest one that was repeated without a trapped carrier. Counting from the valence-band top, the first cell alone gave (+4/+1) unsettled at 0.02 eV; (+1/0) not settled; (0/−1) not settled; (−1/−2) at 2.20 eV.", "The level (0/−1) isn't given: a further hole may well be held like the one before it, but this method can't show how deeply. At the level (−1/−2) the hole is localised on a single N (one with 3 Al and 1 Li neighbours). Its energy is taken from the orbital that it empties, in the distorted cell with that orbital filled, since r²SCAN would spread it out, and moves with the valence-band top from r²SCAN to HSE06.", "At a charge of −2, it has 4 N at 2.00 to 2.04 Å, where Ga had 4 N at 1.94 Å. At a charge of +4, it has 5 N at 1.85 to 2.06 Å, where Ga had 4 N at 1.94 Å, and lies 1.1 Å off the site, and one N atom has moved 1.5 Å towards the defect's site, and two N have formed a bond of 1.17 Å. At a charge of −1 the defect has the localised hole. 65% of its orbital is on one N. The N's 3 bonds to Al, of 1.82 Å, lengthen by 0.06 Å, and its bond to Li, of 2.04 Å, lengthens by 0.28 Å.", "These energies put the crystal 2 meV per atom above its competing phases of other formulas, which is within the functional's error, so it is taken as level with them, which narrows the chemical potentials' range or fixes them.", "At a charge of −1 the defect can capture an electron from the conduction-band bottom, which frees 3.07 eV. The atoms then move, by 1.0 amu^½ Å in mass-weighted distance, and give 0.74 eV to phonons, so the emission peaks at 2.33 eV. Of that relaxation, 0.21 eV is the correction for the cell's size, mostly for the ions' polarisation beyond it. The motion and its forces are only those within the cell. By the forces that set off that motion, the phonons' mean energy is 76 meV, and so the Huang–Rhys factor is 9.8. That makes the band 0.56 eV wide at half its height in the cold, and 0.59 eV at 300 K. The two states' parabolas cross 1.8 eV up, which is the classical barrier to capture without light. Any error in HSE06's gap passes into these energies. Stiff modes rule the phonons' mean energy, so the Huang–Rhys factor is a lower bound. In our tests of an earlier version of this method in GaN, emission peaks were 0.15 to 0.9 eV too low, or 4 to 26% of its gap.", "These further numbers aren't settled. States at a charge of +3, +2 and 0 aren't counted, since this method can't put a further, loosely held hole on the same footing as the trapped first one. If they are counted, then by r²SCAN's own states, at +4, +3, +2, +1, 0, −1 and −2, without the trapped one, (+4/+3) lies 0.52 eV inside the valence band, the metastable (+3/+2) lies 0.16 eV above the valence-band top and (0/−1) lies 1.24 eV above the valence-band top.", "Whether a charge more positive than 0 is stable isn't known, since that turns on an energy that this method can't give.", "These numbers aren't settled, and are only for information. With the Fermi level at the valence-band top, the formation energy came out at 5.20 eV at a charge of +4, 5.49 eV at +1 and 5.42 eV or less at 0. A bound isn't a run's energy, but that of the next charge with a weakly bound carrier added.", "N₂ is taken as no richer than at 1000 K and 1 bar, and all else is at 0 K. With the Fermi level less than 1.36 eV below the conduction-band bottom its energy is below zero, so it would form until it had pushed the Fermi level back.", "HSE06 often makes so wide a gap too narrow, by a few tenths of an eV or, in the widest, by over 2 eV, so levels may lie further from one edge or both than is given, and one just inside the true gap may be missed. The edges' error also passes into the formation energies of charged states, and of those with a shallow or localised carrier.", "The chemical potentials rest on energies at 0 K in r²SCAN, by our DFT code, of the elements, the host and any competing phases, each relaxed within its symmetry and searched for lower magnetic states in small cells. Those phases were picked from lists of known and predicted crystals by earlier calculations and learned potentials' estimates, so one may have been missed. Unmeasured cells that seem to be only the host with a little of the guest weren't counted.", "This Li has no valence electron left to give once the defect's charge is −2, so at +4 the further holes are on the host's atoms."], "on HSE06": ["Our DFT code then relaxed the perfect cell and eleven of the defect's structures in HSE06, on the same lattice. The perfect cell's atoms moved by up to 0.01 Å, which gained 0.01 eV, and the defect's structures were given the same moves beforehand. The valence-band top and the gap of 5.23 eV are HSE06's by our DFT code for the crystal's own cell, whose atoms were relaxed likewise, but on a k-mesh and with its symmetry kept. That hardly changed the gap.", "At each structure's end our DFT code searched for a lower electronic state, with the net spin free. The atoms were held in that search, so it can miss a state that is lower only once they have moved. For the states that count it found none more than 0.03 eV lower.", "At a charge of +4 the defect was also relaxed from the structure and spin that it first had in DD-RSH-CAM, which gave no clearly lower state that it holds tightly. At a charge of 0 the defect was also relaxed from this hybrid's state at a charge of −1, with a further hole put on another N nearby, which gave the state that counts, whose gain on relaxing is from there. It takes the larger supercell's change at −1, whatever is said of its own charge. At a charge of +1 the defect was also relaxed from this hybrid's state at a charge of 0, with a further hole put on another N nearby, which gave the state that counts, whose gain on relaxing is from there. It takes the larger supercell's change at 0, whatever is said of its own charge.", "With r²SCAN, VASP also relaxed the states that are stable or nearly so in a larger supercell, of 128 atoms whose images lie 11.8 Å apart, and corrected them likewise. That changed their energies by −0.08 eV at +4, +0.14 eV at +1, +0.02 eV at −1 and −0.01 eV at −2. HSE06 wasn't run in that cell, and its energies at those charges are given the same changes. Any other charge takes the change of the nearest one that was repeated without a trapped carrier. Where its own hole is spread and not trapped, that state takes the change of the one without it.", "As the Fermi level rises through the gap, the defect's charge goes from +3 to +1, then 0, then −1, then −2. (+3/+1) lies 0.01 eV above the valence-band top and 5.21 eV below the conduction-band bottom. It takes more than one electron at once (negative U), and there the charge +2 lies 0.29 eV higher. (+1/0) lies 0.43 eV above the valence-band top and 4.80 eV below the conduction-band bottom. (0/−1) lies 1.03 eV above the valence-band top and 4.20 eV below the conduction-band bottom. (−1/−2) lies 1.78 eV above the valence-band top and 3.45 eV below the conduction-band bottom.", "Counting from the valence-band top, the study from r²SCAN's energies, in the same gap, has (+4/0) not settled; (0/−1) not settled; (−1/−2) at 2.16 eV. That study's energy at a charge of −1 isn't plain r²SCAN's, whose self-interaction tends to spread a carrier. The trapped hole's energy is taken from its orbital, as calculated in the same structure without that carrier. Not all of that study's levels are settled.", "At a charge of −2, it has 4 N at 2.01 to 2.04 Å, where Ga had 4 N at 1.93 Å. At a charge of −1, with one unpaired electron and 64% of the atoms' spin on one N, it has 4 N at 1.94 to 2.33 Å, where Ga had 4 N at 1.93 Å. At a charge of 0, with two unpaired electrons and 66% of the atoms' spin on two N, it has 4 N at 1.88 to 2.29 Å, where Ga had 4 N at 1.93 Å. At a charge of +1, with three unpaired electrons and 65% of the atoms' spin on three N, it has 4 N at 1.88 to 2.21 Å, where Ga had 4 N at 1.93 Å. At a charge of +3, with one unpaired electron and 70% of the atoms' spin on two N, it has 4 N at 1.82 to 2.11 Å, where Ga had 4 N at 1.93 Å, and lies 0.5 Å off the site, and 2 N atoms have moved 1.0 to 1.1 Å off their sites, and two N have formed a bond of 1.17 Å.", "At a charge of +2 it can rearrange, but the best such structure that was found misses being stable by 0.29 eV where it comes nearest: it has 4 N at 1.84 to 2.12 Å, where Ga had 4 N at 1.93 Å, and lies 0.4 Å off the site, and 2 N atoms have moved 1.1 Å off their sites, and two N have formed a bond of 1.27 Å.", "The defect's own relaxation in HSE06 gained 0.16 eV at +4, 0.06 eV at +3, 0.05 eV at +2, 0.34 eV at +1, 0.35 eV at 0, 0.01 eV at −1 and 0.01 eV at −2. With self-interaction taken out, the study in r²SCAN traps a hole 2.16 eV from the valence-band top, at a charge of −1. Methods can differ by half an eV or more on such a carrier, even on one structure.", "At a charge of −1 the defect can capture an electron from the conduction-band bottom, which frees 3.45 eV. The atoms then move, by 1.1 amu^½ Å in mass-weighted distance, and give 0.82 eV to phonons, so the emission peaks at 2.63 eV. Of that relaxation, 0.20 eV is the correction for the cell's size, mostly for the ions' polarisation beyond it. The motion and its forces are only those within the cell. By the forces that set off that motion, the phonons' mean energy is 75 meV, and so the Huang–Rhys factor is 11. That makes the band 0.59 eV wide at half its height in the cold, and 0.62 eV at 300 K. The two states' parabolas cross 2.1 eV up, which is the classical barrier to capture without light. Any error in HSE06's gap passes into these energies. Stiff modes rule the phonons' mean energy, so the Huang–Rhys factor is a lower bound. This hybrid's light, as it's calculated here, wasn't checked against measurement.", "That near the valence-band top, and at so high a charge, (+3/+1) may not lie in the gap at all, given the error of the correction for the cell's size.", "HSE06 often makes so wide a gap too narrow, by a few tenths of an eV or, in the widest, by over 2 eV, so levels may lie further from one edge or both than is given, and one just inside the true gap may be missed.", "The search can miss holes that are trapped on separate anions, and the hybrid was given a further start for them only where its notes say so, on one choice of atoms. So a state with several holes may lie lower than any here, by some tenths of an eV or more, which would move or add levels on the valence band's side.", "A further hole began with its spin parallel to the others. "], "on DD-RSH-CAM": ["Our DFT code then relaxed the perfect cell and ten of the defect's structures in DD-RSH-CAM, on the same lattice. The perfect cell's atoms moved by up to 0.01 Å, which gained 0.00 eV, and the defect's structures were given the same moves beforehand. The valence-band top and the gap of 5.99 eV are DD-RSH-CAM's by our DFT code for the crystal's own cell, whose atoms were relaxed likewise, but on a k-mesh and with its symmetry kept. That hardly changed the gap. DD-RSH-CAM's share of exact exchange falls from 100% at short range to 23% at long range, which is the inverse of the crystal's electronic permittivity, and is half way between at 0.3 Å.", "At each structure's end our DFT code searched for a lower electronic state, with the net spin free. The atoms were held in that search, so it can miss a state that is lower only once they have moved. For the states that count it found none more than 0.03 eV lower.", "At a charge of 0 the defect was also relaxed from this hybrid's state at a charge of −1, with a further hole put on another N nearby, which gave the state that counts, whose gain on relaxing is from there. It takes the larger supercell's change at −1, whatever is said of its own charge. At a charge of +1 the defect was also relaxed from this hybrid's state at a charge of 0, with a further hole put on another N nearby, which gave the state that counts, whose gain on relaxing is from there. It takes the larger supercell's change at 0, whatever is said of its own charge.", "With r²SCAN, VASP also relaxed the states that are stable or nearly so in a larger supercell, of 128 atoms whose images lie 11.8 Å apart, and corrected them likewise. That changed their energies by −0.08 eV at +4, +0.14 eV at +1, +0.02 eV at −1 and −0.01 eV at −2. DD-RSH-CAM wasn't run in that cell, and its energies at those charges are given the same changes. Any other charge takes the change of the nearest one that was repeated without a trapped carrier. Where its own hole is spread and not trapped, that state takes the change of the one without it.", "As the Fermi level rises through the gap, the defect's charge goes from +3 to +1, then 0, then −1, then −2. (+3/+1) lies 0.56 eV above the valence-band top and 5.43 eV below the conduction-band bottom. It takes more than one electron at once (negative U), and there the charge +2 lies 0.45 eV higher. (+1/0) lies 1.05 eV above the valence-band top and 4.94 eV below the conduction-band bottom. (0/−1) lies 1.71 eV above the valence-band top and 4.28 eV below the conduction-band bottom. (−1/−2) lies 2.47 eV above the valence-band top and 3.52 eV below the conduction-band bottom.", "Counting from the valence-band top, the study from r²SCAN's energies, in HSE06's gap of 5.2 eV, has (+4/0) not settled; (0/−1) not settled; (−1/−2) at 2.16 eV. That puts (−1/−2) 3.07 eV below HSE06's conduction-band bottom. That study's energy at a charge of −1 isn't plain r²SCAN's, whose self-interaction tends to spread a carrier. The trapped hole's energy is taken from its orbital, as calculated in the same structure without that carrier. Not all of that study's levels are settled.", "At a charge of −2, it has 4 N at 2.01 to 2.05 Å, where Ga had 4 N at 1.94 Å. At a charge of −1, with one unpaired electron and 69% of the atoms' spin on one N, it has 4 N at 1.95 to 2.37 Å, where Ga had 4 N at 1.94 Å. At a charge of 0, with two unpaired electrons and 71% of the atoms' spin on two N, it has 3 N at 1.87 to 2.24 Å, where Ga had 4 N at 1.94 Å (of which 1 N is now 2.33 Å away). At a charge of +1, with three unpaired electrons and 71% of the atoms' spin on three N, it has 3 N at 1.85 to 2.13 Å, where Ga had 4 N at 1.94 Å (of which 1 N is now 2.26 Å away). At a charge of +3, with one unpaired electron and 72% of the atoms' spin on two N, it has 4 N at 1.82 to 2.11 Å, where Ga had 4 N at 1.94 Å, and lies 0.5 Å off the site, and 2 N atoms have moved 1.0 to 1.1 Å off their sites, and two N have formed a bond of 1.15 Å.", "At a charge of +4 it can rearrange, but the best such structure that was found misses being stable by 0.28 eV where it comes nearest: it has 5 N at 1.82 to 2.19 Å, where Ga had 4 N at 1.94 Å, and lies 1.0 Å off the site, and 2 N atoms have moved 1.0 to 1.1 Å off their sites, and two N have formed a bond of 1.09 Å.", "The defect's own relaxation in DD-RSH-CAM gained 0.38 eV at +4, 0.14 eV at +3, 0.10 eV at +2, 0.30 eV at +1, 0.31 eV at 0, 0.03 eV at −1 and 0.01 eV at −2. With self-interaction taken out, the study in r²SCAN traps a hole 2.16 eV from the valence-band top, at a charge of −1. Methods can differ by half an eV or more on such a carrier, even on one structure.", "At a charge of −1 the defect can capture an electron from the conduction-band bottom, which frees 3.52 eV. The atoms then move, by 1.2 amu^½ Å in mass-weighted distance, and give 0.90 eV to phonons, so the emission peaks at 2.63 eV. Of that relaxation, 0.21 eV is the correction for the cell's size, mostly for the ions' polarisation beyond it. The motion and its forces are only those within the cell. By the forces that set off that motion, the phonons' mean energy is 75 meV, and so the Huang–Rhys factor is 12. That makes the band 0.61 eV wide at half its height in the cold, and 0.65 eV at 300 K. The two states' parabolas cross 1.9 eV up, which is the classical barrier to capture without light. Any error in DD-RSH-CAM's gap passes into these energies. Stiff modes rule the phonons' mean energy, so the Huang–Rhys factor is a lower bound. This hybrid's light, as it's calculated here, wasn't checked against measurement.", "The search can miss holes that are trapped on separate anions, and the hybrid was given a further start for them only where its notes say so, on one choice of atoms. So a state with several holes may lie lower than any here, by some tenths of an eV or more, which would move or add levels on the valence band's side.", "A further hole began with its spin parallel to the others. "]}, "run_times": ["HSE06 single point, with a search for lower states, in our DFT code, 2 runs (64 atoms): 59 to 151 s each on 8 vCPUs (AMD EPYC, Intel Xeon).", "HSE06 relaxation, with a search for lower states, in our DFT code, 12 runs (64 atoms): 97 to 963 s each on 8 vCPUs (AMD EPYC, Intel Xeon).", "HSE06 band edges of the host in our DFT code (16 atoms): 16 s on 16 vCPUs (AMD EPYC).", "HSE06 relaxation of the host's own cell in our DFT code (16 atoms): 155 s on 8 vCPUs (Intel Xeon).", "HSE06 band edges of the host in our DFT code (16 atoms): 84 s on 8 vCPUs (Intel Xeon).", "DD-RSH-CAM single point, with a search for lower states, in our DFT code, 2 runs (64 atoms): 102 to 236 s each on 8 vCPUs (AMD EPYC, Intel Xeon).", "DD-RSH-CAM relaxation, with a search for lower states, in our DFT code, 11 runs (64 atoms): 179 to 1,662 s each on 8 vCPUs (AMD EPYC, Intel Xeon).", "DD-RSH-CAM band edges of the host in our DFT code (16 atoms): 28 s on 16 vCPUs (AMD EPYC).", "DD-RSH-CAM relaxation of the host's own cell in our DFT code (16 atoms): 94 s on 8 vCPUs (AMD EPYC).", "DD-RSH-CAM band edges of the host in our DFT code (16 atoms): 79 s on 8 vCPUs (AMD EPYC).", "HSE06 single point of a reference in our DFT code, 2 runs (1 to 4 atoms): 15 to 38 s each on 8 vCPUs (AMD EPYC, Intel Xeon).", "r²SCAN single point, with a search for lower states, in our DFT code, 4 runs (64 atoms): 30 to 68 s each on 8 vCPUs (AMD EPYC, Intel Xeon).", "r²SCAN single point of a reference in our DFT code, 2 runs (1 to 4 atoms): 4 to 6 s each on 8 vCPUs (AMD EPYC, Intel Xeon)."]}